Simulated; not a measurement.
{"formula": "RbNa2TiF6", "space_group": "Pnnm", "property": "refractive index and optical absorption", "method": {"name": "r²SCAN+U by independent particles, moved to HSE06's gap, without excitons, local fields, phonons or spin–orbit coupling", "program": "dft", "known_error": "We have no test on magnets, and in our tests on 54 other crystals with direct gaps over 1.2 eV, it missed the refractive index measured below the gap by 3% on average."}, "notes": ["In a magnet one shift for all transitions is crude, and those within an ion's own shell, which colour many such crystals, are missing.", "The onsets share the error of HSE06's gap. In our tests on 44 magnetic insulators of 3d metals, HSE06 missed the measured gap, mostly an edge of absorption, by 0.7 eV on average, and was usually too wide.", "The remaining notes are on the crystal's structure and ground state.", "In our tests on five chlorides and bromides, the gap in r²SCAN with a U was up to 1.5 eV too narrow. We have tested no fluoride, whose gap may be several eV too narrow.", "r²SCAN+U can choose the wrong magnetic order, or give one to a crystal that really has none.", "A U can give moments to a compound with one d electron that really has none, as it does the metal SrVO₃, and VO₂, whose ions really pair."], "caution": "The crystal's structure or ground state is in some doubt; see the notes after the results.", "values": {"refractive_index_at_long_wavelengths": 1.42, "electronic_permittivity": 2.02, "refractive_index_at_589_nm": 1.43, "refractive_index_at_589_nm_by_polarisation": {"along a": 1.43, "along b": 1.43, "along c": 1.42}, "birefringence_at_long_wavelengths": 0.007, "birefringence_at_589_nm": 0.007, "abbe_number": 76, "onset_of_direct_absorption_at_1_per_μm_eV": 7.98, "onset_above_band_gap_eV": 4.75, "onset_of_direct_absorption_at_10_per_μm_eV": 8.09, "direct_absorption_at_589_nm_per_μm": 0, "efficiency_of_an_ideal_solar_cell_0.5_μm_thick_by_direct_absorption_percent": 0.1}, "structure": {"cell": {"a": 5.823, "b": 6.282, "c": 8.311}, "sites": [["Rb", "2a", 0, 0, 0], ["Na", "4f", 0, 0.5, 0.2106], ["Ti", "2b", 0, 0, 0.5], ["F", "4g", 0.1944, 0.3645, 0], ["F", "8h", 0.1289, 0.1979, 0.3362]], "relaxed_in": "r²SCAN+U (U = 1.4 eV on Ti)", "starting_structure": "a calculated one from the Alexandria database"}, "ground_state": {"method": "r²SCAN+U", "program": "dft", "energy_above_hull_meV_per_atom": 56, "magnetic_order": "ferromagnetic", "kind_of_order_is_decided_in_this_method": false}, "notes_on_the_results": {"notes": ["Every transition is moved up by 1.21 eV, which makes the least direct gap 3.24 eV, as in HSE06. That is also its band gap.", "The transition across r²SCAN+U's least direct gap, at Γ, is forbidden or nearly so: its Kane energy 2|p|²/m is under 0.01 eV. No transition at that point up to 3.0 eV higher has a mean Kane energy of 1 eV.", "Direct absorption that is under 1 per μm, but can still matter in a thick piece, begins at the least direct gap of 3.24 eV.", "The polarisations' onsets lie close together: their spread, from where one reaches 1 per μm to where all do, is 0.02 eV.", "Up to 10 eV, the mean ε₂, smoothed by 0.1 eV, has a peak of 1.3 at 9.2 eV.", "The remaining notes are on the crystal's structure and ground state.", "The crystal's relaxation began in space group P2_1/c with 20 atoms in the primitive cell, and ended within 0.03 Å of the higher symmetry of space group Pnnm.", "The magnetic order is undecided, since the lowest states are too close to rank with confidence."]}, "run_times": {"this_property": ["HSE06 single point with band energies (20 atoms, 24 k-points, bands at 4 k-points, spin-polarised): 21 s on 16 vCPUs (AMD EPYC).", "r²SCAN+U single point with independent-particle optics (20 atoms, 140 k-points, 156 bands, k·p interpolation between the k-points, spin-polarised): 2.4 min on 16 vCPUs (Intel Xeon).", "r²SCAN+U single point with independent-particle optics (20 atoms, 140 k-points, 1 k-point for the optics, 40 empty bands, spin-polarised): 74 s on 16 vCPUs (Intel Xeon).", "Together these used 64 vCPU-minutes."]}}